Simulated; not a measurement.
{"formula": "Li2AgCuS2", "space_group": "Ibam", "property": "Bader charges", "method": {"name": "r²SCAN, with Bader's analysis of the density", "program": "our DFT code", "known_error": "In our tests on over 100 crystals, our DFT code's and VASP's mean charges of an element differed by 0.01 e in the median, and by about 0.3 e at most, in perchlorates, where our DFT code's match a calculation with all the electrons."}, "notes": ["A Bader charge is not an oxidation state: in a salt it's usually smaller, and in an alloy it also counts how the atoms share the space.", "Our own script averages the atoms' charges, and gives any maximum of the density on a bond between two like atoms of a non-metal or metalloid to those atoms.", "The remaining notes are on the crystal's structure and ground state.", "r²SCAN puts Cu's and Ag's filled d levels too high, so such a compound's gap is typically 0.6 to 1.1 eV too narrow, and can close."], "structure": {"cell": {"a": 5.652, "b": 11.677, "c": 6.148}, "sites": [["Li", "8g", 0, 0.2539, 0.25], ["Ag", "4a", 0, 0, 0.25], ["Cu", "4d", 0.5, 0, 0], ["S", "8j", 0.2516, 0.1411, 0]], "relaxed_in": "r²SCAN", "starting_structure": "a calculated one, made by putting other elements into a structure from the Materials Project or the Crystallography Open Database and relaxing it with the learned potential PET-OMat"}, "values": {"mean_charges_e": {"Li": 0.88, "Ag": 0.37, "Cu": 0.38, "S": -1.26}, "mean_basin_volumes_Å3": {"Li": 3.5, "Ag": 20.1, "Cu": 17.0, "S": 28.7}}, "ground_state": {"method": "r²SCAN", "program": "our DFT code", "energy_above_hull_meV_per_atom": 29, "magnetic_order": "none"}, "run_times": {"this_property": ["Our DFT code, r²SCAN single point with Bader charges (12 atoms, 200 k-points): 33 s on 4 vCPUs (Intel Xeon)."]}}